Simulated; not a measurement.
{"formula": "ScVO4", "space_group": "I4_1/a", "property": "Seebeck coefficient against doping and temperature", "of": {"carriers": "electrons"}, "method": {"name": "Boltzmann equation at a constant relaxation time, on r²SCAN's bands with spin–orbit coupling", "program": "The DFT code and BoltzTraP2 26.3.1"}, "notes": ["BoltzTraP2 interpolated the bands from 146 k-points that symmetry leaves distinct, and misses further points near the edges by about 1 meV.", "Each mass is that of one parabolic band with as many electrons and the same conductivity or Seebeck coefficient.", "The values without an axis are for grains of all orientations side by side.", "While one sign of carrier conducts, the coefficient depends on how the relaxation time changes with energy, and not on its length. The second set of values has scattering in proportion to the density of states, which in doped crystals missed measurements by more, nearly always falling short, and sometimes had the wrong sign.", "Doping only moves the Fermi level in the static crystal's bands, which is crude at 10²¹ per cm³. Phonon drag and polarons are left out, and whether the crystal can be so doped or so heated isn't calculated.", "The remaining notes are on the crystal's structure and ground state.", "In our tests on thirteen oxides of pentavalent V, the gap in r²SCAN was from 13% narrower than the measured one to 30% wider, and more often wider."], "caution": "Some of these results are doubtful; see the notes after them.", "structure": {"origin_choice": 2, "cell": {"a": 4.851, "c": 10.621}, "sites": [["Sc", "4a", 0, 0.25, 0.125], ["V", "4b", 0, 0.25, 0.625], ["O", "16f", 0.1617, 0.0111, 0.2928]], "relaxed_in": "r²SCAN", "starting_structure": "a calculated one from the Open Quantum Materials Database"}, "values": {"net_doping_per_cm3": [1e+18, 1e+19, 1e+20, 1e+21], "seebeck_coefficient_microvolt_per_K": {"300 K": [-756, -558, -363, -187], "600 K": [-844, -646, -448, -252], "900 K": [-872, -674, -476, -277]}, "seebeck_coefficient_with_scattering_by_density_of_states_microvolt_per_K": {"300 K": [-666, -468, -274, -107], "600 K": [-787, -588, -391, -206], "900 K": [-842, -644, -446, -252]}, "seebeck_coefficient_by_axis_microvolt_per_K": {"a": {"300 K": [-755, -557, -361, -185], "600 K": [-842, -644, -446, -250], "900 K": [-870, -671, -473, -274]}, "c": {"300 K": [-785, -587, -392, -214], "600 K": [-874, -676, -478, -282], "900 K": [-908, -710, -512, -313]}}, "conductivity_over_relaxation_time_1e18_per_ohm_m_s": {"300 K": [0.0071, 0.071, 0.7, 6.7], "600 K": [0.0058, 0.058, 0.57, 5.6], "900 K": [0.0048, 0.048, 0.48, 4.7]}, "conductivity_over_relaxation_time_by_axis_1e18_per_ohm_m_s": {"a": {"300 K": [0.01, 0.1, 1.0, 9.4], "600 K": [0.0081, 0.081, 0.81, 7.8], "900 K": [0.0067, 0.067, 0.67, 6.5]}, "c": {"300 K": [0.0011, 0.011, 0.11, 1.1], "600 K": [0.0011, 0.011, 0.11, 1.1], "900 K": [0.0011, 0.011, 0.11, 1.1]}}, "fermi_level_above_the_conduction_band_bottom_eV": {"300 K": [-0.16, -0.1, -0.04, 0.04], "600 K": [-0.38, -0.26, -0.14, -0.02], "900 K": [-0.62, -0.45, -0.27, -0.08]}, "conductivity_mass_in_electron_masses": {"300 K": [4.0, 4.0, 4.0, 4.2], "600 K": [4.9, 4.9, 4.9, 5.1], "900 K": [5.8, 5.8, 5.9, 6.0]}, "seebeck_mass_in_electron_masses": {"300 K": [7.7, 7.7, 7.8, 8.6], "600 K": [7.6, 7.6, 7.6, 7.5], "900 K": [6.3, 6.3, 6.3, 6.1]}, "highest_power_factor_over_relaxation_time_1e10_W_per_m_K2_s": {"300 K": 23, "600 K": 35, "900 K": 36}, "doping_at_that_power_factor_per_cm3": {"300 K": 1e+21, "600 K": 1e+21, "900 K": 1e+21}, "seebeck_coefficient_at_that_power_factor_microvolt_per_K": {"300 K": -187, "600 K": -252, "900 K": -277}, "gap_of_these_bands_eV": 2.77}, "ground_state": {"method": "r²SCAN", "program": "dft", "energy_above_hull_meV_per_atom": 24, "magnetic_order": "none"}, "notes_on_the_results": {"notes": ["The bands have a gap of 2.77 eV, against a gap of 2.77 eV without spin–orbit coupling.", "Within 0.3 eV of their bottom, the conduction bands have minima at Γ (one valley), at the zone-boundary point k = (0, 0, 1) (one valley, 0.04 eV higher), at a point near k = (0.51, 0.4, 0.11) (one valley, 0.07 eV higher) and at the zone-boundary point k = (0.5, 0.5, 0) (one valley, 0.10 eV higher). Here k is in the reciprocal axes of the conventional cell. Valleys with a barrier of under 15 meV between them count as one.", "The highest power factor is sought among the dopings of 10¹⁷ to 10²¹ per cm³ that give the coefficient the carriers' own sign, and leave the Fermi level within 0.5 eV of the gap. At 300, 600 and 900 K it is still rising at one of those limits.", "The remaining notes are on the crystal's structure and ground state.", "The crystal lies 24 meV per atom above another structure of this formula, a measured one (COD 4501809) in space group I4_1/amd."], "on_the_method": {"known_error": "In our only tests with gaps over 1 eV in r²SCAN, on three oxides and TiCoSb, whose gaps reach 2.2 eV, it fell short of all 14 measured coefficients, typically by a third."}}, "run_times": {"this_property": ["r²SCAN+SOC single point with band energies, 2 runs (12 atoms, 75 k-points): 9 s (bands at 49 k-points) and 14 s (bands at 121 k-points) on 16 vCPUs.", "BoltzTraP2, band interpolation and Boltzmann transport (12 atoms, 11 bands, 146 irreducible k-points): 7 s on 4 vCPUs (AMD EPYC).", "BoltzTraP2, band interpolation and search for valleys (12 atoms, 11 bands, 146 irreducible k-points): 3 s on 4 vCPUs (AMD EPYC).", "Together these used 6.8 vCPU-minutes."]}}